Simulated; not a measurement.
{"formula": "MnCo5Al6", "space_group": "Cmmm", "property": "surface energy and work function", "of": {"face": "(1 0 0)", "termination": "MnCo5Al6, with MnCo5Al6 at 2.01 Å beneath it as cut"}, "method": {"name": "r²SCAN on a slab", "program": "dft", "known_error": "In our r²SCAN tests on four faces of Fe and Ni, work functions were 0.25 to 1.0 eV too low, and Fe's mean surface energy matched measurement; other magnets' are untested."}, "notes": ["The slab was started in the crystal's magnetic order, and no other was tried at the face.", "The surface stress is rough: in our test on one face of a metal, it went from 0.8 to 1.9 N/m with the mesh and the thickness.", "The moments are sizes, for each element's outermost atoms, however deep those lie. Each is within a sphere whose radius is about 0.4 of its atom's shortest bond, so a change in that bond at the face changes the value by that alone.", "The cut breaks 28.4 Co–Al (2.43 to 2.50 Å), 17.0 Al–Al (2.76 to 2.88 Å), 11.4 Co–Co (2.83 to 2.91 Å), 5.7 Mn–Al (2.54 Å) and 5.7 Mn–Co (2.81 Å) bonds per nm², for the two new faces together.", "The slab is bare and stoichiometric. A learned potential (PET-OMat) chose its cut and starting positions, from which r²SCAN relaxed it. A reconstruction may have been missed, and no other thickness was tried.", "The remaining notes are on the crystal's structure and ground state.", "r²SCAN puts the magnetic metals Cr, Fe and Co too low in energy beside many of their compounds, so one that has been made can seem unstable, most of all where that element is among its competing phases.", "r²SCAN can give a metal moments that are too large, or that the real one lacks, and can choose the wrong order."], "structure": {"cell": {"a": 4.011, "b": 12.053, "c": 5.843}, "sites": [["Mn", "2a", 0, 0, 0], ["Co", "2d", 0, 0, 0.5], ["Co", "4i", 0, 0.3372, 0], ["Co", "4j", 0, 0.334, 0.5], ["Al", "4l", 0, 0.5, 0.2656], ["Al", "8n", 0, 0.1712, 0.2563]], "relaxed_in": "r²SCAN", "starting_structure": "a calculated one from the Alexandria database", "slab": {"atoms": 72, "thickness_A": 12.0, "surface_cell": {"a": 5.84, "b": 12.05, "gamma": 90.0}}}, "values": {"surface_energy_J_per_m2": 2.08, "work_function_eV": 4.8, "tensile_surface_stress_averaged_over_directions_N_per_m": 2.6, "outer_atoms_move_out_from_slab_middle_A": {"Al": {"least": 0.02, "greatest": 0.16}, "Co": {"least": -0.13, "greatest": 0.13}, "Mn": 0.35}, "moment_within_spheres_of_topmost_atoms_μB": {"Co": 1.17, "Mn": 3.91}, "their_moment_within_spheres_in_the_crystal_μB": {"Co": {"least": 0.14, "greatest": 0.81}, "Mn": 3.14}}, "ground_state": {"method": "r²SCAN", "program": "dft", "energy_above_hull_meV_per_atom": 32, "magnetic_order": "ferrimagnetic"}, "run_times": {"this_property": ["The learned potential PET-OMat, first guess at the structure, which DFT may not use (12 atoms): 11 s on 4 vCPUs (AMD EPYC).", "The learned potential PET-OMat, screening and relaxations of candidate slabs, 4 runs: from 33 s (at most 96 atoms, 1 face) to 2.4 min (at most 96 atoms, 13 faces) on 16 vCPUs (AMD EPYC), summing to 5.0 min.", "r²SCAN relaxation in a fixed cell, 4 runs (spin-polarised, cell with vacuum): from 44 s (24 atoms, 63 k-points, 5 steps) to 2.1 min (72 atoms, 21 k-points, 6 steps) on 16 vCPUs (AMD EPYC), summing to 5.6 min.", "r²SCAN single point, 8 runs (spin-polarised): from 35 s (12 atoms, 2,352 k-points) to 3.1 min (72 atoms, 50 k-points, cell with vacuum) on 16 vCPUs (AMD EPYC), summing to 12 min.", "Together these used 6.0 vCPU-hours.", "These runs were for 4 cuts of its faces together."]}}